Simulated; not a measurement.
{"formula": "Hf(O2)(SO4)", "space_group": "Pnma", "property": "spin–orbit splittings at the band edges", "method": {"name": "r²SCAN with spin–orbit coupling", "program": "dft", "known_error": "In our tests on 11 semiconductors with no atom heavier than tellurium, r²SCAN's split-off energies were typically 5% under the measured ones (in Carrier and Wei, arXiv:cond-mat/0403409), while its gaps are usually too narrow, and its spin splittings have had only one test against measurement (Sakano et al., arXiv:1205.3005)."}, "notes": ["The bands, and so the gap, were made self-consistent with spin–orbit coupling, with no atom moved.", "The crystal has an inversion, which with time reversal keeps every level twofold, so no band's spins are split.", "Coordinates of k are in the reciprocal axes of the conventional cell.", "The remaining notes are on the crystal's structure and ground state.", "The gap in r²SCAN is typically 20 to 30% too narrow, by our tests."], "structure": {"cell": {"a": 11.32, "b": 5.641, "c": 6.813}, "sites": [["Hf", "4c", 0.0703, 0.25, 0.1654], ["S", "4c", 0.3559, 0.25, 0.9545], ["O", "4c", 0.2523, 0.25, 0.0827], ["O", "4c", 0.4635, 0.25, 0.0749], ["O", "8d", 0.0539, 0.0006, 0.9348], ["O", "8d", 0.1472, 0.5373, 0.3304]], "relaxed_in": "r²SCAN", "starting_structure": "a calculated one from the Materials Project"}, "values": {"r²SCAN_gap_without_the_coupling_eV": 3.57, "r²SCAN_gap_with_the_coupling_eV": 3.56, "valence_top_at": "zone-boundary point k = (0.5, 0, 0.5)", "conduction_bottom_at": "zone-boundary point k = (0, 0, 0.5)", "valence_spin_splitting_meV": 0, "valence_spin_splitting_coefficient_α_eV_Å": 0, "conduction_spin_splitting_meV": 0, "conduction_spin_splitting_coefficient_α_eV_Å": 0}, "ground_state": {"method": "r²SCAN", "program": "dft", "energy_above_hull_meV_per_atom": 98, "magnetic_order": "none"}, "notes_on_the_results": {"notes": ["Without the coupling, neither edge is a threefold level that lies clear of the other bands, so no split-off energy is given."]}, "run_times": {"this_property": ["r²SCAN+SOC single point with band energies (32 atoms, 24 k-points, with a search for the band edges over many further k-points): 22 s on 16 vCPUs (AMD EPYC)."]}}